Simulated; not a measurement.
{"material": "amorphous SiO₂/largely crystalline HfO₂ with an oxide layer of 50% Ta and 50% Y, at 3.6×10¹⁴ cations/cm²", "family": "thinner and thicker dipole layers between amorphous silica and largely crystalline hafnia", "design": {"dopant": "Y", "codopant": "Ta", "share": 50, "cations": 4}, "added_cations_1e14_per_cm2": {"Ta": 1.81, "Y": 1.81}, "method": "Learned potentials made this structure. NEP89 quenched the two films, and PET-MAD relaxed them, and then, with every mass set to 25 u, melted the middle of the stack at 5000 K, held it at 3200 K for 4.5 ps, cooled it to 1400 K in 9 ps and then to 100 K, and relaxed it. r²SCAN at 500 eV (PAW, Γ point, dipole correction) then relaxed it for up to 12 steps, towards 0.12 eV/Å. Atoms tagged 0 stayed where the potentials put them, and those tagged 2 moved as one body. The undoped stacks' and crystalline oxides' values were calculated beforehand in the DFT code, with the same PAW files. A threshold shift is the vacuum step of a blank, which is the same stack with a layer of HfO₂, less this stack's. The blank's layer has as many cations as this one. What HSE06 adds to the blank is taken from a blank with eight. No cell was tested for whether bonds still join the silica to the hafnia.", "check_against_measurements": "At this dose the method failed its check. With La, Al and Y, mean shifts from the blank were 0.165 V off, where predicting no shift gives 0.166, though the three came out in the measured order. From the stack with no layer, which wasn't the check's zero, they were 0.05 V off. The measured values were interpolated or scaled from other doses, and the other elements and quantities are unchecked at this one. Measured with Ta alone, in other stacks: about +0.1 V from a cap of unknown dose (Sato et al., VLSI Symposium 2008). Measured with Y alone, in other stacks: −0.14 V for 0.1 nm of its oxide, and −0.22 V for 0.7 nm (Zheng et al., IEEE Transactions on Electron Devices, 2022).", "limits": "There is no silicon channel, gate metal or fixed charge, and the layer was put at the interface by hand. The potentials have no explicit long-range electrostatics. PET-MAD's energies favour large dipoles more than r²SCAN's do, so it probably exaggerates differences between layers. The slab's free faces can set its gap. The melt's height is fixed by an assumed volume for each oxide, which the added thickness mostly repeats.", "note": "This is one small glass. Its step scatters from glass to glass by 0.6 to 1.2 V, depending on the layer, so only the mean of many is a prediction. A state's shares are as the DFT code divides it among the atoms, and another division would give other shares.", "zero_of_the_shifts": "The blank only adds HfO₂ to HfO₂, which should shift nothing, yet its vacuum step lies 0.21 ± 0.05 V from that of the stack with no layer, for an unknown cause. So the zero of these shifts is unsure by about that much, and those from the blank were mostly more negative than the measured ones. This layer's mean shift is negative from the blank and positive from the stack with no layer, so the calculation doesn't show which way it moves a threshold.", "threshold_shift_of_all_cells_V": {"mean": -0.13, "standard_error": 0.082, "cells": 127, "mean_from_the_stack_with_no_layer": 0.084}, "r2SCAN": {"vacuum_step_hafnia_less_silica_eV": -1.546, "slab_gap_eV": 3.596, "highest_filled_state_shares": {"O": 0.95, "Si": 0.03, "Hf": 0.0, "Ta": 0.0, "Y": 0.02}, "lowest_empty_state_shares": {"O": 0.34, "Si": 0.01, "Hf": 0.07, "Ta": 0.57, "Y": 0.01}, "threshold_shift_V": 0.276, "largest_force_left_eV_per_angstrom": 0.065, "dopants": {"Ta": {"effective_coordination_number": 4.46, "oxygen_bond_angstrom": 1.909, "share_of_its_oxygens_on_Si": 0.22, "share_of_its_oxygens_on_Hf": 0.67}, "Y": {"effective_coordination_number": 5.4, "oxygen_bond_angstrom": 2.273, "share_of_its_oxygens_on_Si": 0.36, "share_of_its_oxygens_on_Hf": 0.82}}, "Si_O_Si_bridges": 43, "oxygens_on_one_Si": 10, "O_O_bonds": 0}, "structure_from_the_learned_potentials": {"cell_angstrom": [10.5, 10.5, 28.0], "elements": "O O Si Si O O O O O Si O O O Si Si Si O O Si O Si O O Si O Si O Si O O O O O O O Si Si O Si O Si Si Si O O O Si Si O Si O O O O Si O O Si O O O O O O Si O O O O O Si O Hf O O O O Hf Hf Hf O O O O O Hf O Hf O Hf O O O O Hf Hf O O Hf O O O Hf Hf Hf O O O O Hf O O Hf O O Hf Hf O O O O O O O O Hf O Hf O O O O Hf O O O Hf Hf O Hf O O Hf O Ta Y O Ta Y O O O O O O O", "tags": "010111000101001111101011001110110110000000100001010000011011101101010011221212221111212121112222121211121222112221121122122111121112122122211212111111111111", "positions_angstrom": [[4.548, 9.423, 6.256], [10.055, 3.677, 9.164], [1.286, 8.733, 8.865], [0.866, 3.874, 10.127], [4.733, 2.629, 13.301], [3.996, 1.603, 11.015], [8.358, 1.677, 8.426], [8.595, 7.397, 7.719], [8.01, 4.345, 7.531], [4.967, 6.714, 12.12], [7.079, 8.586, 5.766], [1.447, 2.44, 10.625], [4.397, 6.359, 8.643], [4.321, 5.8, 7.146], [6.872, 10.12, 13.543], [4.629, 1.219, 12.457], [8.606, 8.263, 10.26], [8.208, 3.907, 11.645], [9.045, 5.203, 11.334], [0.946, 1.65, 8.408], [9.315, 7.244, 9.171], [2.76, 8.645, 8.177], [6.008, 1.582, 9.654], [4.38, 4.184, 13.433], [8.089, 6.135, 5.54], [7.242, 4.876, 6.186], [7.714, 9.009, 12.695], [4.546, 2.341, 9.681], [6.216, 0.697, 12.447], [6.336, 0.711, 5.284], [4.376, 7.694, 13.227], [3.789, 6.338, 11.059], [6.229, 2.314, 7.323], [5.803, 9.595, 14.593], [5.362, 5.232, 12.725], [0.662, 1.818, 6.797], [0.393, 9.435, 6.19], [3.767, 2.085, 8.258], [6.037, 2.273, 5.726], [2.039, 2.406, 6.221], [8.977, 3.139, 7.995], [6.831, 1.205, 8.324], [0.651, 1.054, 9.992], [0.237, 0.528, 5.891], [6.647, 10.227, 7.703], [4.456, 2.57, 5.585], [3.451, 2.866, 6.84], [7.828, 7.79, 11.64], [1.895, 8.942, 5.748], [3.677, 5.353, 9.794], [9.952, 2.892, 6.712], [6.951, 3.549, 5.214], [3.434, 4.455, 7.122], [9.718, 8.455, 5.597], [8.378, 7.651, 6.132], [4.554, 3.963, 9.916], [2.099, 4.848, 9.647], [3.227, 8.516, 6.603], [9.445, 7.807, 15.7], [2.827, 4.394, 12.915], [3.721, 0.094, 13.127], [3.613, 6.975, 6.276], [4.43, 4.605, 15.014], [6.302, 7.278, 11.366], [6.135, 9.835, 6.205], [8.979, 5.804, 9.822], [0.512, 7.299, 9.041], [8.705, 6.527, 12.243], [0.296, 9.447, 7.803], [5.799, 5.492, 6.58], [5.3, 5.553, 16.003], [1.289, 9.975, 9.992], [1.549, 0.122, 21.256], [5.384, 8.876, 20.777], [8.265, 3.382, 14.629], [0.18, 0.126, 22.729], [1.115, 7.084, 19.25], [9.386, 1.872, 22.356], [1.548, 7.122, 21.255], [9.386, 8.871, 22.359], [9.499, 0.098, 18.22], [7.945, 0.536, 14.337], [4.3, 3.387, 18.402], [2.133, 7.927, 14.765], [5.429, 7.125, 22.735], [7.906, 7.163, 16.797], [8.24, 0.122, 22.785], [5.43, 5.089, 18.71], [2.66, 1.872, 20.972], [10.308, 5.449, 18.618], [1.322, 3.779, 19.029], [1.1, 5.776, 16.977], [0.181, 7.125, 22.73], [8.24, 3.623, 22.783], [4.133, 8.871, 22.36], [6.797, 7.122, 21.261], [6.359, 4.617, 16.864], [0.133, 5.378, 20.772], [0.908, 1.432, 15.3], [7.908, 1.873, 20.973], [6.659, 0.112, 19.193], [1.216, 8.658, 17.119], [8.203, 3.538, 16.499], [1.548, 3.622, 21.256], [5.644, 9.095, 18.275], [8.24, 7.122, 22.786], [5.429, 0.124, 22.734], [7.909, 5.373, 20.972], [1.758, 3.49, 15.216], [5.742, 1.868, 18.62], [7.911, 8.872, 20.973], [5.429, 3.624, 22.735], [4.132, 5.372, 22.361], [4.172, 8.925, 16.836], [9.137, 7.328, 18.523], [4.133, 1.871, 22.362], [8.511, 0.288, 16.37], [9.368, 3.558, 18.571], [0.134, 8.877, 20.773], [5.382, 5.377, 20.778], [4.178, 5.787, 17.2], [0.18, 3.624, 22.728], [2.988, 3.623, 22.783], [10.231, 10.418, 15.408], [8.917, 5.417, 16.93], [0.064, 1.945, 18.568], [4.327, 0.419, 18.323], [6.798, 0.121, 21.262], [1.42, 10.48, 19.131], [6.709, 3.632, 19.215], [6.232, 6.792, 15.622], [2.988, 0.122, 22.784], [2.643, 10.254, 17.422], [0.133, 1.877, 20.771], [2.662, 8.873, 20.969], [0.236, 2.439, 13.528], [9.385, 5.372, 22.358], [6.797, 3.623, 21.261], [5.382, 1.878, 20.777], [3.858, 9.15, 14.513], [7.106, 1.786, 17.051], [2.987, 7.122, 22.783], [0.015, 8.802, 18.746], [2.661, 5.373, 20.971], [0.759, 7.218, 15.723], [2.575, 4.025, 17.22], [9.812, 1.1, 10.887], [1.09, 4.186, 13.598], [8.652, 2.087, 12.648], [7.271, 9.167, 17.041], [0.205, 4.659, 11.542], [6.26, 7.101, 18.707], [9.766, 2.099, 16.536], [0.45, 5.748, 14.331], [1.696, 1.744, 17.259], [2.55, 0.179, 15.456]]}, "structure_after_r2SCAN": {"cell_angstrom": [10.5, 10.5, 28.0], "elements": "O O Si Si O O O O O Si O O O Si Si Si O O Si O Si O O Si O Si O Si O O O O O O O Si Si O Si O Si Si Si O O O Si Si O Si O O O O Si O O Si O O O O O O Si O O O O O Si O Hf O O O O Hf Hf Hf O O O O O Hf O Hf O Hf O O O O Hf Hf O O Hf O O O Hf Hf Hf O O O O Hf O O Hf O O Hf Hf O O O O O O O O Hf O Hf O O O O Hf O O O Hf Hf O Hf O O Hf O Ta Y O Ta Y O O O O O O O", "tags": "010111000101001111101011001110110110000000100001010000011011101101010011221212221111212121112222121211121222112221121122122111121112122122211212111111111111", "positions_angstrom": [[4.548, 9.423, 6.256], [10.086, 3.659, 9.128], [1.286, 8.733, 8.865], [0.905, 3.828, 10.063], [4.822, 2.368, 13.263], [4.01, 1.534, 10.966], [8.358, 1.677, 8.426], [8.595, 7.397, 7.719], [8.01, 4.345, 7.531], [5.135, 6.476, 12.028], [7.079, 8.586, 5.766], [1.481, 2.405, 10.603], [4.397, 6.359, 8.643], [4.321, 5.8, 7.146], [6.969, 10.005, 13.437], [4.723, 1.01, 12.327], [8.669, 8.21, 10.262], [8.248, 3.796, 11.49], [9.094, 5.098, 11.259], [0.946, 1.65, 8.408], [9.336, 7.208, 9.15], [2.76, 8.645, 8.177], [6.027, 1.59, 9.652], [4.496, 3.941, 13.26], [8.089, 6.135, 5.54], [7.242, 4.876, 6.186], [7.734, 8.808, 12.668], [4.558, 2.323, 9.665], [6.325, 0.538, 12.296], [6.336, 0.711, 5.284], [4.698, 7.413, 13.229], [3.845, 6.255, 11.064], [6.229, 2.314, 7.323], [5.907, 9.569, 14.531], [5.504, 4.944, 12.518], [0.662, 1.818, 6.797], [0.393, 9.435, 6.19], [3.767, 2.085, 8.258], [6.037, 2.273, 5.726], [2.039, 2.406, 6.221], [8.977, 3.139, 7.995], [6.831, 1.205, 8.324], [0.692, 1.024, 9.96], [0.237, 0.528, 5.891], [6.647, 10.227, 7.703], [4.456, 2.57, 5.585], [3.451, 2.866, 6.84], [7.898, 7.632, 11.594], [1.895, 8.942, 5.748], [3.699, 5.318, 9.769], [9.952, 2.892, 6.712], [6.951, 3.549, 5.214], [3.434, 4.455, 7.122], [9.718, 8.455, 5.597], [8.378, 7.651, 6.132], [4.586, 3.939, 9.884], [2.128, 4.816, 9.601], [3.227, 8.516, 6.603], [9.653, 7.541, 15.442], [2.967, 4.149, 12.702], [3.864, -0.208, 12.89], [3.613, 6.975, 6.276], [4.55, 4.424, 14.825], [6.421, 7.054, 11.219], [6.135, 9.835, 6.205], [9.013, 5.758, 9.77], [0.512, 7.299, 9.041], [8.784, 6.392, 12.211], [0.296, 9.447, 7.803], [5.799, 5.492, 6.58], [5.5, 5.336, 15.781], [1.332, 9.963, 9.985], [1.831, -0.155, 20.997], [5.666, 8.599, 20.518], [8.494, 3.232, 14.429], [0.463, -0.151, 22.47], [1.382, 6.816, 18.994], [9.668, 1.595, 22.097], [1.83, 6.845, 20.996], [9.668, 8.593, 22.1], [9.75, -0.164, 17.993], [8.102, 0.394, 14.17], [4.546, 3.12, 18.155], [2.303, 7.661, 14.484], [5.711, 6.848, 22.476], [8.146, 6.89, 16.557], [8.523, -0.155, 22.525], [5.677, 4.817, 18.466], [2.943, 1.595, 20.713], [10.577, 5.191, 18.371], [1.594, 3.515, 18.772], [1.349, 5.511, 16.729], [0.464, 6.848, 22.47], [8.523, 3.346, 22.524], [4.415, 8.594, 22.101], [7.08, 6.845, 21.002], [6.559, 4.352, 16.59], [0.416, 5.101, 20.512], [1.077, 1.156, 15.057], [8.191, 1.595, 20.714], [6.904, -0.162, 18.936], [1.435, 8.396, 16.868], [8.418, 3.289, 16.298], [1.83, 3.345, 20.996], [5.885, 8.82, 18.033], [8.522, 6.844, 22.526], [5.711, -0.153, 22.474], [8.192, 5.096, 20.713], [1.947, 3.208, 14.988], [5.973, 1.596, 18.371], [8.194, 8.594, 20.714], [5.712, 3.347, 22.476], [4.415, 5.094, 22.102], [4.361, 8.633, 16.625], [9.399, 7.066, 18.275], [4.416, 1.594, 22.103], [8.716, 0.025, 16.163], [9.637, 3.296, 18.347], [0.416, 8.599, 20.513], [5.665, 5.1, 20.518], [4.416, 5.563, 17.011], [0.463, 3.346, 22.468], [3.27, 3.346, 22.524], [10.408, 10.14, 15.175], [9.152, 5.149, 16.724], [0.312, 1.687, 18.321], [4.572, 0.152, 18.063], [7.08, -0.156, 21.002], [1.683, 10.199, 18.89], [6.968, 3.362, 18.944], [6.454, 6.557, 15.406], [3.271, -0.155, 22.524], [2.869, 9.998, 17.192], [0.416, 1.6, 20.511], [2.944, 8.595, 20.71], [0.364, 2.181, 13.34], [9.667, 5.095, 22.098], [7.079, 3.346, 21.002], [5.664, 1.6, 20.518], [4.03, 8.912, 14.354], [7.329, 1.533, 16.818], [3.27, 6.845, 22.523], [0.26, 8.534, 18.499], [2.943, 5.095, 20.712], [0.966, 6.957, 15.483], [2.832, 3.764, 16.953], [9.832, 1.046, 10.797], [1.231, 3.913, 13.394], [8.712, 1.974, 12.505], [7.512, 8.889, 16.805], [0.247, 4.569, 11.467], [6.542, 6.835, 18.48], [9.975, 1.838, 16.299], [0.616, 5.468, 14.148], [1.914, 1.474, 17.016], [2.733, -0.089, 15.234]]}, "run_times": ["melt and quench of 2 cells with the learned potential PET-MAD, 64 runs (156 atoms): 2,221 to 5,518 s each on 4 vCPUs (AMD EPYC, Intel Xeon).", "r²SCAN relaxation, 127 runs (156 atoms): 96 to 543 s each on 16 vCPUs (AMD EPYC, Intel Xeon).", "HSE06 single point, 4 runs (156 atoms): 345 to 803 s each on 16 vCPUs (AMD EPYC, Intel Xeon)."]}